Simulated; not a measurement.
{"formula": "MoNi2Pd", "space_group": "P4/mmm", "property": "electric field gradients and quadrupole couplings", "method": {"name": "r²SCAN", "program": "our DFT code", "known_error": "In our tests on 74 crystals, 83 quadrupole couplings of various elements lay typically 10% from the measured ones, and within 25% four times in five, though small ones can be far off."}, "notes": ["The gradients are for atoms at rest. Vzz is the tensor's principal value of largest size. A coupling is the size of eQVzz/h, for the isotope's tabulated quadrupole moment Q (Stone, IAEA, INDC(NDS)-0833, 2021).", "The gradient at Pd is what is left of large parts that cancel. In our repeats of gradients over 0.3 × 10²¹ V/m² that passed our other checks, our DFT code's and VASP's sizes differed by over a quarter at 3 of 36 sites of Pd and 12 of 55 of Pt.", "The gradient at Ni is less sure than the known error says. In our repeats of gradients over 0.3 × 10²¹ V/m² that passed our other checks, our DFT code's and VASP's sizes differed by over a quarter at 17 of 48 sites of Ni and 12 of 44 of Ir, against 4% of all others."], "caution": "Some of these results are doubtful; see the notes after them.", "structure": {"cell": {"a": 2.658, "c": 7.257}, "sites": [["Mo", "1a", 0, 0, 0], ["Ni", "2h", 0.5, 0.5, 0.2449], ["Pd", "1b", 0, 0, 0.5]], "relaxed_in": "r²SCAN", "starting_structure": "a calculated one from the Alexandria database"}, "values": {"sites": {"Mo": {"Vzz_1e21_V_per_m2": 2.14, "asymmetry": 0.0, "Vzz_axis": "along c", "isotope": "95Mo", "quadrupole_coupling_size_MHz": 1.14, "highest_NQR_line_MHz": 0.341}, "Ni": {"Vzz_1e21_V_per_m2": 0.41, "asymmetry": 0.0, "isotope": "61Ni", "quadrupole_coupling_size_MHz": 1.62, "highest_NQR_line_MHz": 0.809}, "Pd": {"Vzz_1e21_V_per_m2": 1.85, "asymmetry": 0.0, "isotope": "105Pd", "quadrupole_coupling_size_MHz": 29.5, "highest_NQR_line_MHz": 8.84}}}, "ground_state": {"method": "r²SCAN", "program": "our DFT code", "energy_above_hull_meV_per_atom": 85, "magnetic_order": "none"}, "notes_on_the_results": {"notes": ["By Löwdin's projections, Mo's d orbitals hold 5.37 electrons, and dxy + dx²−y² − (dxz + dyz)/2 − dz² is +0.16, with z along the axis of Vzz. These counts move charge from anions to cations, so they compare only between sites with like neighbours, and to about 0.03 electron. A positive imbalance makes Vzz more positive, but uneven p orbitals, which aren't counted, often outweigh it.", "At Ni and Pd, a coarser mesh of k-points may change the gradient by up to a quarter, or by 0.04 × 10²¹ V/m² where it is small."]}, "run_times": {"this_property": ["Our DFT code, r²SCAN single point with electric field gradients (4 atoms, 19,404 k-points): 29 s on 16 vCPUs (Intel Xeon).", "Our DFT code, r²SCAN single point with electric field gradients (4 atoms, 7,744 k-points): 25 s on 4 vCPUs (Intel Xeon).", "Our DFT code, r²SCAN single point (4 atoms, 4,056 k-points): 50 s on 4 vCPUs (Intel Xeon).", "Together these used 13 vCPU-minutes."]}}